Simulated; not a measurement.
{"formula": "CuNb4C2S4", "space_group": "P3m1", "property": "optical response and colour of a metal", "method": {"name": "r²SCAN+rVV10", "program": "dft", "known_error": "In our tests on 21 metals, its reflectance near 633 nm missed the measured one by 4 percentage points in the median, but by 19 to 28 in copper, TiN and AuAl₂, and in an earlier test by 38 in VN."}, "notes": ["The spectrum is that of independent particles, without local fields or spin–orbit coupling. The free electrons' damping isn't calculated, but taken as 0.1 eV. The transitions between bands are smeared by 0.1 eV, and their lifetimes, which would smooth peaks and dips, are left out.", "A reflectance is a flat surface's at normal incidence, and the colour is that of its mirror reflection in daylight. They and ε are means over polarisations. The film is free-standing and has that mean ε, and the sunlight is AM1.5G. The sphere is far smaller than the wavelength, and a value for a range is a mean over photon energy.", "Local fields would change ε most for light polarised perpendicular to its layers.", "The lowest plasmon is taken as the first energy at which ε₁ rises through zero with an ε₂ under 2, or under 5 if that zero is sharp. The strongest peak of energy loss can lie far higher. Over 8 eV ε₁ often grazes zero, so the plasmon can be many eV wide, and another zero could have counted. Its energy hasn't been tested against measurement."], "values": {"unscreened_plasma_energy_of_free_electrons_eV": 3.46, "least_unscreened_plasma_energy_over_polarisations_eV": 0.73, "polarisation_of_plasmon_and_onset": "across c", "lowest_plasmon_eV": 21.89, "interband_onset_eV": null, "reflectance_percent": {"450 nm": 42, "550 nm": 37, "633 nm": 39, "650 nm": 37}, "permittivity_at_633_nm": {"ε1": 11, "ε2": 11}, "interband_ε2": {"0.5 eV": 34, "0.75 eV": 21, "1 eV": 13, "1.25 eV": 7.7, "1.5 eV": 7.1, "2 eV": 11, "3 eV": 15, "5 eV": 9.4}, "colour_CIELAB": {"L*": 68, "a*": 2, "b*": -4, "C*": 4}, "sunlight_absorbed_by_an_opaque_piece_percent": 54, "daylight_through_a_10_nm_film_percent": 34, "width_of_hyperbolic_range_eV": 0.25, "absorption_of_a_small_sphere_in_water_um2_per_um3": {"400 to 700 nm": 11, "700 to 1350 nm": 8.8}, "mean_interband_ε2_from_800_to_2500_nm": 15}, "structure": {"cell": {"a": 3.312, "c": 17.659}, "sites": [["Cu", "1a", 0, 0, 0], ["Nb", "1a", 0, 0, 0.1705], ["Nb", "1a", 0, 0, 0.6527], ["Nb", "1b", "1/3", "2/3", 0.3008], ["Nb", "1b", "1/3", "2/3", 0.7846], ["C", "1c", "2/3", "1/3", 0.234], ["C", "1c", "2/3", "1/3", 0.7194], ["S", "1a", 0, 0, 0.3912], ["S", "1a", 0, 0, 0.8773], ["S", "1b", "1/3", "2/3", 0.0718], ["S", "1b", "1/3", "2/3", 0.562]], "relaxed_in": "r²SCAN+rVV10", "starting_structure": "a calculated one from the Materials Project"}, "ground_state": {"method": "r²SCAN+rVV10", "program": "dft", "energy_above_hull_meV_per_atom": 35, "magnetic_order": "none"}, "notes_on_the_results": {"notes": ["The free electrons' plasma energy is 3.46 eV (4.2 across c and 0.7 along c). The plasmon is given for light polarised across c, where the crystal conducts best. That polarisation's ε₁ first rises through zero at 1.48 eV, but with an ε₂ of 6.5 that is too damped to count as a plasmon. The lowest zero that is sharp, or has little loss, is the plasmon at 21.89 eV.", "Up to 8 eV, the mean ε₂ of the transitions between bands has local peaks of 16 at 2.9 eV and 9.4 at 6.8 eV. For light polarised across c, the ε₂ of the transitions between bands is already over 1 at 0.3 eV, the lowest energy that is looked at, so no onset is given. A clear window, in which it stays under 1 just above the plasmon, is looked for only where the plasmon lies under 5 eV.", "At 633 nm, by axis, ε is 6.2 + 9.1i across c and 22 + 15i along c. Depending on the polarisation, it reflects 34% across c and 47% along c, a contrast of 13 points.", "Between 0.5 and 5 eV, a small sphere of it in water absorbs with its most prominent peak at 1.40 eV, where its cross-section for each volume is 15 μm² per μm³ and ε is −2.1 + 6.8i for the polarisation that absorbs most. By 5 eV that cross-section has risen further, to 49. The sphere's plasmon needs ε₁ near −3.5 and a small ε₂.", "From 0.93 eV to 1.18 eV the crystal is hyperbolic: ε₁ is negative for one polarisation and positive for another, and in both larger in size than ε₂. The loss matters least at 1.08 eV, where ε is −14 + 13i across c and 18 + 8.4i along c. Its lower end is set by the negative ε₁, and just beyond it ε is −21 + 21i across c. Its upper end is set by the negative ε₁, and just beyond it ε is −9.2 + 9.4i across c."]}, "run_times": {"this_property": ["r²SCAN+rVV10 single point with independent-particle optics (11 atoms, 441 k-points, 126 bands, k·p interpolation between the k-points): 1.9 min on 4 vCPUs (AMD EPYC)."]}}